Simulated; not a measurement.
{"formula": "Cd2Sn2SbP3", "space_group": "C2", "property": "surface energy and band edges", "of": {"face": "(2 0 -1)", "terminations": ["P, with Sn at 0.56 Å beneath it as cut", "Cd, with P at 0.49 Å beneath it as cut"]}, "method": {"name": "r²SCAN+rVV10 on a slab", "program": "dft"}, "notes": ["The cut breaks 4.9 Cd–P (2.58 to 2.59 Å), 2.5 Cd–Sb (2.78 Å) and 2.5 Sn–P (2.52 Å) bonds per nm², for the two new faces together.", "The slab's two sides differ, so its energy and stress are their means, and any pair of numbers is in the order of the terminations.", "The slab is bare and stoichiometric. A learned potential (PET-OMat) chose its cut.", "The values leave out spin–orbit coupling."], "caution": "Some of these results are doubtful; see the notes after them.", "structure": {"cell": {"a": 13.273, "b": 6.029, "c": 6.097, "beta": 116.65}, "sites": [["Cd", "4c", 0.1358, 0, 0.8632], ["Sn", "4c", 0.1286, 0.5332, 0.3909], ["Sb", "2a", 0, 0.2603, 0], ["P", "2b", 0, 0.7672, 0.5], ["P", "4c", 0.2505, 0.2739, 0.7393]], "relaxed_in": "r²SCAN+rVV10", "starting_structure": "a calculated one from the Open Quantum Materials Database", "slab": {"atoms": 32, "thickness_A": 21.6, "surface_cell": {"a": 6.03, "b": 7.35, "gamma": 65.8}}}, "values": {"mean_surface_energy_J_per_m2": null, "ionisation_energy_eV": null, "electron_affinity_eV": null}, "ground_state": {"method": "r²SCAN+rVV10", "program": "dft", "energy_above_hull_meV_per_atom": 25, "magnetic_order": "none"}, "notes_on_the_results": {"notes": ["As cut, the slab has an electric field inside, from a polar cut or from charge that passes between its sides, and it wasn't relaxed. Another termination of this face needn't have one. Such a field tilts a slab's levels, and makes its energy depend on its thickness. So its figures are unreliable, and none is given as a value.", "The remaining notes are on the crystal's structure and ground state.", "In r²SCAN+rVV10, a gap as narrow as this crystal's is often half the real one, or less."], "on_the_method": {"known_error": "None applies, since it gives no value."}}, "run_times": {"this_property": ["The learned potential PET-OMat, first guess at the structure, which DFT may not use (8 atoms): 8 s on 4 vCPUs (Intel Xeon).", "The learned potential PET-OMat, screening and relaxations of candidate slabs, 3 runs (at most 128 atoms): from 57 s (1 face) to 4.2 min (15 faces) on 16 vCPUs, summing to 6.4 min.", "r²SCAN+rVV10 single point, 30 runs: from 18 s (16 atoms, 105 k-points) to 6.1 min (64 atoms, 45 k-points, cell with vacuum) on 16 vCPUs (AMD EPYC), summing to 43 min.", "r²SCAN+rVV10 single point, 8 runs: from 14 s (8 atoms, 140 k-points) to 5.7 min (48 atoms, 15 k-points, cell with vacuum) on 4 vCPUs, summing to 11 min.", "r²SCAN+rVV10 single point (48 atoms, 12 k-points, cell with vacuum): 5 s on one H100 GPU.", "r²SCAN+rVV10 relaxation in a fixed cell, 9 runs (8 k-points, cell with vacuum): from 82 s (48 atoms, 6 steps) to 3.5 min (64 atoms, 8 steps) on 16 vCPUs (AMD EPYC), summing to 19 min.", "r²SCAN+rVV10 relaxation in a fixed cell (48 atoms, 8 k-points, cell with vacuum, 12 steps): 8 s on one H100 GPU.", "r²SCAN+rVV10 single point with band energies, 5 runs (64 atoms, cell with vacuum): from 2.8 min (12 k-points, bands at 17 k-points) to 3.3 min (15 k-points, bands at 17 k-points) on 16 vCPUs (AMD EPYC), summing to 15 min.", "r²SCAN+rVV10 single point with band energies, 2 runs (8 atoms, bands at 1 k-point): 14 s (75 k-points) and 18 s (5×5×5 k-mesh) on 4 vCPUs (AMD EPYC).", "HSE06 single point with band energies (8 atoms, 75 k-points, bands at 1 k-point): 27 s on 16 vCPUs (AMD EPYC).", "HSE06 single point, 3 runs (48 atoms, 6 k-points, cell with vacuum): 63 to 70 min each on 16 vCPUs (AMD EPYC), summing to 3.4 h.", "HSE06 single point, 2 runs (48 atoms, 6 k-points, cell with vacuum): 34 to 36 min each on 32 vCPUs (AMD EPYC).", "Together these used 114 vCPU-hours and 13 s of an H100.", "These runs were for 8 cuts of its faces together."]}}